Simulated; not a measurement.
{"formula": "Sr4SbAs", "space_group": "P4/mmm", "property": "Mössbauer parameters", "of": {"nucleus": "121Sb"}, "method": {"name": "r²SCAN+rVV10", "program": "dft", "known_error": "In our tests its isomer shifts missed 16 measured ones by 0.5 mm/s on average, and its quadrupole couplings missed 83 measured ones of various elements, three of them Sb's, by 10% in the median."}, "notes": ["The parameters are for atoms at rest. Velocities are for the γ ray of 37.13 keV. The coupling is eQVzz, for the ground level's tabulated quadrupole moment Q of −543 mb (Stone, IAEA, INDC(NDS)-0833, 2021).", "The isomer shift is against InSb, from the density at the nucleus by a straight line that is fitted to the measured shifts of 16 sites. In our tests that line put InSb itself at +0.47 mm/s, and not at zero. How well it ranks similar crystals hasn't been tested.", "Spin–orbit coupling is left out, which can move the gradients at and beside Sb. In our tests it moved some heavy elements' by next to nothing, and Bi's in Bi₂Se₃ by over half."], "caution": "Some of these results are doubtful; see the notes after them.", "structure": {"cell": {"a": 5.354, "c": 7.625}, "sites": [["Sr", "4i", 0, 0.5, 0.2632], ["Sb", "1a", 0, 0, 0], ["As", "1d", 0.5, 0.5, 0.5]], "relaxed_in": "r²SCAN+rVV10", "starting_structure": "a calculated one from the Alexandria database"}, "values": {"sites": {"Sb": {"isomer_shift_mm_per_s": 1.54, "quadrupole_coupling_mm_per_s": -0.09, "Vzz_1e21_V_per_m2": 0.21, "asymmetry": 0, "Vzz_axis": "along c"}}}, "ground_state": {"method": "r²SCAN+rVV10", "program": "dft", "energy_above_hull_meV_per_atom": 107, "magnetic_order": "none"}, "notes_on_the_results": {"notes": ["At Sb, a coarser mesh of k-points changes the quadrupole coupling by 0.02 mm/s.", "By Löwdin's projections, Sb's valence shell holds 1.44 s and 3.98 p electrons, of which the p orbital along the axis of Vzz holds 1.32 electrons, and the two across it 1.33 each on average. These counts move charge from anions to cations, so they compare only between sites with like neighbours, and to about 0.03 electron. In our tests an imbalance of under 0.2 electron followed the gradient poorly. In a few test crystals an s electron was worth about −19 mm/s of shift, and a p electron +1."]}, "run_times": {"this_property": ["r²SCAN+rVV10 single point with electric field gradients (6 atoms, 1,792 k-points): 14 s on 16 vCPUs (AMD EPYC).", "r²SCAN+rVV10 single point with electric field gradients (6 atoms, 864 k-points): 39 s on 4 vCPUs (Intel Xeon).", "r²SCAN+rVV10 single point (6 atoms, 392 k-points): 31 s on 4 vCPUs (Intel Xeon).", "Together these used 8.4 vCPU-minutes."]}}